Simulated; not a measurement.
{"formula": "Ca2EuV2O8", "space_group": "R-3m", "property": "refractive index and optical absorption", "method": {"name": "r²SCAN by independent particles, moved to HSE06's gap, without excitons, local fields, phonons or spin–orbit coupling", "program": "dft", "known_error": "We have no test on magnets, and in our tests on 54 other crystals with direct gaps over 1.2 eV, it missed the refractive index measured below the gap by 3% on average."}, "notes": ["The onsets share the error of HSE06's gap. In our tests on three rock-salt chalcogenides of divalent europium, HSE06's gap was 1 to 1.5 eV narrower than the measured one, and we have no test on its other compounds.", "Coordinates of k are in the reciprocal axes of the conventional cell.", "The remaining notes are on the crystal's structure and ground state.", "r²SCAN can make the volume of a compound of divalent Eu 5% too small.", "r²SCAN puts europium's filled 4f states too high, so the real gap may be much wider than r²SCAN's.", "r²SCAN can choose the wrong magnetic order, or give one to a crystal that really has none."], "caution": "Some of these results are doubtful; see the notes after them.", "structure": {"cell": {"a": 5.523, "c": 19.133}, "sites": [["Ca", "6c", 0, 0, 0.1981], ["Eu", "3a", 0, 0, 0], ["V", "6c", 0, 0, 0.4057], ["O", "6c", 0, 0, 0.3165], ["O", "18h", 0.1647, 0.8353, 0.1028]], "relaxed_in": "r²SCAN", "starting_structure": "a calculated one from the Open Quantum Materials Database"}, "values": {"refractive_index_at_long_wavelengths": 2.31, "electronic_permittivity": 5.35, "refractive_index_at_589_nm": 1.07, "refractive_index_at_589_nm_by_polarisation": {"across c": 0.76, "along c": 1.7}, "birefringence_at_long_wavelengths": 0.229, "birefringence_at_589_nm": 0.948, "abbe_number": null, "onset_of_direct_absorption_at_1_per_μm_eV": 1.36, "onset_above_band_gap_eV": 0.0, "onset_of_direct_absorption_at_10_per_μm_eV": 1.49, "direct_absorption_at_589_nm_per_μm": 13, "efficiency_of_an_ideal_solar_cell_0.5_μm_thick_by_direct_absorption_percent": 26.5}, "ground_state": {"method": "r²SCAN", "program": "dft", "energy_above_hull_meV_per_atom": 9, "magnetic_order": "ferromagnetic", "kind_of_order_is_decided_in_this_method": false}, "notes_on_the_results": {"notes": ["Every transition is moved up by 1.19 eV, which makes the least direct gap 1.36 eV, as in HSE06. That is also its band gap.", "The transition across r²SCAN's least direct gap, at the zone-boundary point k = (0.5, 0, 0.5), is forbidden or nearly so: its Kane energy 2|p|²/m is under 0.01 eV. No transition at that point up to 3.0 eV higher has a mean Kane energy of 1 eV.", "Some polarisation reaches 1 per μm at 1.36 eV, and at 1.45 eV all of them do, a spread of 0.09 eV. By axis, it is first reached at 1.36 eV across c and 1.45 eV along c.", "Up to 8 eV, the mean ε₂, smoothed by 0.1 eV, has 5 peaks, of which the lowest in energy and the most prominent are 5.9 at 1.7 eV, 0.59 at 3.0 eV, 5.9 at 5.9 eV and 5.7 at 7.5 eV.", "Light of 589 nm lies above the direct gap, so the index there is the real part of a complex one, which we haven't tested and which can change fast with the wavelength. The mean index rises by 0.1704 from 656 to 486 nm, for an Abbe number of 0.3, which doesn't count, since the crystal absorbs at or near those wavelengths.", "The mean indices, the absorption, its onsets and the efficiency are from n and k averaged over the three principal polarisations, whose permittivities are the eigenvalues of the complex tensor. The electronic permittivity is the mean of those eigenvalues in the static limit, and so needn't be the mean index squared. At 589 nm the three polarisations have indices of 0.76, 0.76 and 1.70, and coefficients 4πk/λ of 19, 19 and 1.7 per μm. Where the polarisations differ much, a real film or powder can be far from their mean, depending on its grains' size and orientation. Strong transitions at lower photon energies push at least one polarisation's ε₁ near or below zero there. Local fields and those transitions' lifetimes would move and weaken that resonance, so the values at this wavelength are only rough.", "Sunlight (AM1.5G) offers 34.4 mA/cm² above the band gap of 1.36 eV, of which a film 500 nm thick on a mirror, with no reflection at its front, absorbs 27.2. With only the radiative loss of a perfect absorber with that gap, a film's efficiency would be 26.5%. That is as uncertain as the absorption near the edge.", "The shift exceeds the gap that it corrects, so the strength of the absorption near the edge is uncertain. Where that absorption is strong, the index is uncertain too, even at long wavelengths. In a magnet one shift for all transitions is crude, and those within an ion's own shell, which colour many such crystals, are missing. r²SCAN misplaces the f levels of Eu, so the transitions from or to them are unreliable.", "The remaining notes are on the crystal's structure and ground state.", "The magnetic order is undecided, since the lowest states are too close to rank with confidence.", "The gap depends on the order: in r²SCAN and on the same k-points, another state, with opposed spins and no net moment, has a gap that is 0.07 eV wider."]}, "run_times": {"this_property": ["HSE06 single point with band energies (13 atoms, 50 k-points, bands at 3 k-points, spin-polarised): 40 s on 16 vCPUs (Intel Xeon).", "r²SCAN single point with independent-particle optics (13 atoms, 256 k-points, 129 bands, k·p interpolation between the k-points, spin-polarised): 1.9 min on 4 vCPUs (Intel Xeon).", "r²SCAN single point with independent-particle optics (13 atoms, 256 k-points, 1 k-point for the optics, 48 empty bands, spin-polarised): 88 s on 4 vCPUs (Intel Xeon).", "Together these used 24 vCPU-minutes."]}}